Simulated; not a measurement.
{"material": "amorphous B₀.₉Ti₀.₁O₁.₅₅ on GaAs", "family": "amorphous insulators on silicon, germanium and other cubic channels", "design": {"channel": "GaAs", "host": "B", "guest": "Ti", "share": 0.1, "nitrogen": 0}, "what": "one periodic stack of amorphous B₀.₉Ti₀.₁O₁.₅₅ and GaAs(001), with two interfaces", "formula": "Ga48Ti6As40B56O108", "method": "A stack is periodic, with two abrupt interfaces on GaAs(001), and has no native oxide, interlayer, hydrogen or fixed charge. Both of the channel's faces end in Ga. The insulator has just enough extra anions to take the electrons of the faces' cut bonds. The insulator was melted and quenched between the faces by the learned potential PET-MAD, with every mass set to 25 u, under restraints that keep the channel whole, its back bonds free of anions, the anions apart and the film unpolarised. Then r²SCAN relaxed it for up to about eight steps at one k-point, with the channel's inner planes held, and lined up the two sides by the potentials at their atoms. The insulator's edges are medians over 6 cells of the glass alone, which PET-MAD quenched and r²SCAN relaxed. They are from PBE0 with 1/ε∞ of exact exchange, in one snapshot of PET-MAD's zero-point and 300 K vibrations. The channel's edges are HSE06's at r²SCAN's lattice, with the valence edge raised as spin–orbit coupling raises r²SCAN's. The code is our DFT code, but for the channel's lattice and spin–orbit shift and the glass's ε∞, which are VASP's.", "check_against_measurements": {"summary": "This method failed its check, against internal photoemission from one group on 12 channels and photoemission from seven groups on silicon. Between channels, a change in the insulator's conduction edge over the channel's valence edge was 0.68 eV off (root mean square), where 0.5 was allowed and predicting no change gives 0.70. A change of insulator was 0.69 eV off for electrons, against 0.64, and 0.87 for holes, against 0.92. Without silica, both were about twice as far off as predicting no change. Against internal photoemission, the conduction edges of insulators other than silica lay 0.5 eV too low on silicon, on average, and 0.5 eV too high on germanium. Barriers for holes were 0.7 eV too high on average, and Al₂O₃'s and HfO₂'s on silicon 0.9 to 2.3 eV too high. Nine of the alloy channels weren't compared, SiGe among them. The channel's gap, which the barrier for electrons subtracts, is unchecked, as are the density, the permittivity and the bonds.", "properties": {}}, "caveats": ["The potential feels no long-range field, and it sets where the ions near the interface end up, and so the interface's dipole. Melting eight pairs again in r²SCAN moved their mean barriers by up to 0.7 eV, and the standard errors leave that out.", "A stack has a gap if r²SCAN gives it over 0.3 eV at its one k-point. The others are averaged in, and the mean is unsound if they are the majority.", "By our own rule, a cell is partly crystallised if its cations' strongest Bragg peak is over half a perfect crystal's. Glassy ones have 0.15 to 0.4 of it, and some lie between.", "The hybrid's gaps of these glasses can miss those of real films by about 2 eV either way. Silica's is 9.9 eV against a measured 8.9 (Afanas'ev and Stesmans, 2000)."], "this_stack": {"electron_barrier_ev": 3.429, "hole_barrier_ev": 4.011, "r2scan_gap_at_one_k_point_ev": 1.855}, "mean_of_all_stacks": {"electron_barrier_ev": 2.68, "hole_barrier_ev": 4.761, "percent_with_a_gap": 90.0}, "partly_crystallised": false, "strongest_bragg_peak_of_the_cations": 0.175, "mean_atom_of_the_channel_faces": {"bonds_to_insulator_anions": 2.0, "bonds_to_insulator_cations": 0.0, "bonds_along_the_face": 0.0, "share_with_under_four_bonds": 0.0}, "largest_force_left_ev_angstrom": 0.146, "quench_ps": 13.8, "structure_from_learned_potential": {"lattice_angstrom": [[11.336, 0.0, 0.0], [0.0, 11.336, 0.0], [0.0, 0.0, 34.409]], "sites_fractional": [["Ga", 0.0166, 0.0048, 0.4093], ["Ga", 0.215, 0.2197, 0.4111], ["Ga", 0.9745, 0.4752, 0.4132], ["Ga", 0.2648, 0.7512, 0.4091], ["Ga", 0.4811, 0.9816, 0.3966], ["Ga", 0.7549, 0.2394, 0.4074], ["Ga", 0.5063, 0.4813, 0.4167], ["Ga", 0.8105, 0.7964, 0.4134], ["As", 0.1155, 0.3699, 0.3719], ["As", 0.3635, 0.1278, 0.367], ["As", 0.1337, 0.8713, 0.3692], ["As", 0.3816, 0.6102, 0.373], ["As", 0.6244, 0.368, 0.371], ["As", 0.8813, 0.1201, 0.368], ["As", 0.6384, 0.8665, 0.3703], ["As", 0.8745, 0.6262, 0.3729], ["Ga", 0.9978, 0.2505, 0.3283], ["Ga", 0.2475, 0.9963, 0.327], ["Ga", 0.0024, 0.7468, 0.33], ["Ga", 0.2466, 0.4975, 0.3312], ["Ga", 0.4981, 0.2491, 0.3285], ["Ga", 0.7501, 0.0001, 0.3285], ["Ga", 0.5021, 0.7423, 0.3306], ["Ga", 0.7478, 0.503, 0.3304], ["As", 0.125, 0.125, 0.2883], ["As", 0.375, 0.375, 0.2883], ["As", 0.125, 0.625, 0.2883], ["As", 0.375, 0.875, 0.2883], ["As", 0.625, 0.125, 0.2883], ["As", 0.875, 0.375, 0.2883], ["As", 0.625, 0.625, 0.2883], ["As", 0.875, 0.875, 0.2883], ["Ga", 0.0, 0.0, 0.2471], ["Ga", 0.25, 0.25, 0.2471], ["Ga", 0.0, 0.5, 0.2471], ["Ga", 0.25, 0.75, 0.2471], ["Ga", 0.5, 0.0, 0.2471], ["Ga", 0.75, 0.25, 0.2471], ["Ga", 0.5, 0.5, 0.2471], ["Ga", 0.75, 0.75, 0.2471], ["As", 0.125, 0.375, 0.2059], ["As", 0.375, 0.125, 0.2059], ["As", 0.125, 0.875, 0.2059], ["As", 0.375, 0.625, 0.2059], ["As", 0.625, 0.375, 0.2059], ["As", 0.875, 0.125, 0.2059], ["As", 0.625, 0.875, 0.2059], ["As", 0.875, 0.625, 0.2059], ["Ga", 0.0, 0.25, 0.1647], ["Ga", 0.25, 0.0, 0.1647], ["Ga", 0.0, 0.75, 0.1647], ["Ga", 0.25, 0.5, 0.1647], ["Ga", 0.5, 0.25, 0.1647], ["Ga", 0.75, 0.0, 0.1647], ["Ga", 0.5, 0.75, 0.1647], ["Ga", 0.75, 0.5, 0.1647], ["As", 0.125, 0.125, 0.1235], ["As", 0.375, 0.375, 0.1235], ["As", 0.125, 0.625, 0.1235], ["As", 0.375, 0.875, 0.1235], ["As", 0.625, 0.125, 0.1235], ["As", 0.875, 0.375, 0.1235], ["As", 0.625, 0.625, 0.1235], ["As", 0.875, 0.875, 0.1235], ["Ga", 0.9994, 0.9994, 0.082], ["Ga", 0.2487, 0.2542, 0.0844], ["Ga", 0.9983, 0.5002, 0.0815], ["Ga", 0.253, 0.7433, 0.0809], ["Ga", 0.5124, 0.9897, 0.0855], ["Ga", 0.7545, 0.2491, 0.0784], ["Ga", 0.502, 0.4953, 0.0789], ["Ga", 0.7565, 0.7439, 0.0835], ["As", 0.127, 0.3738, 0.0413], ["As", 0.3885, 0.1263, 0.0519], ["As", 0.1273, 0.8763, 0.0424], ["As", 0.3714, 0.613, 0.0357], ["As", 0.6266, 0.3675, 0.034], ["As", 0.8894, 0.1212, 0.0346], ["As", 0.6363, 0.8681, 0.0431], ["As", 0.8767, 0.6267, 0.0404], ["Ga", 0.0502, 0.2269, 0.9958], ["Ga", 0.2696, 0.0034, 0.0117], ["Ga", 0.0082, 0.7506, 0.0005], ["Ga", 0.2578, 0.4645, 0.9931], ["Ga", 0.5204, 0.1995, 0.0009], ["Ga", 0.7455, 0.0014, 0.9978], ["Ga", 0.4814, 0.7717, 0.0048], ["Ga", 0.75, 0.5092, 0.9966], ["O", 0.389, 0.9089, 0.9891], ["O", 0.4774, 0.8286, 0.4931], ["O", 0.604, 0.9791, 0.9107], ["O", 0.6647, 0.6308, 0.5058], ["O", 0.2957, 0.217, 0.8838], ["B", 0.9731, 0.2766, 0.5085], ["B", 0.9929, 0.6776, 0.7942], ["O", 0.0523, 0.6147, 0.9145], ["O", 0.7035, 0.199, 0.6322], ["B", 0.2486, 0.4536, 0.6078], ["B", 0.5905, 0.374, 0.4937], ["B", 0.4709, 0.3014, 0.6456], ["O", 0.7453, 0.3058, 0.859], ["O", 0.0819, 0.8974, 0.8464], ["O", 0.6922, 0.2919, 0.9189], ["O", 0.3355, 0.5353, 0.7196], ["O", 0.622, 0.9552, 0.7819], ["B", 0.2096, 0.2951, 0.869], ["B", 0.3813, 0.3214, 0.4697], ["O", 0.3456, 0.2703, 0.503], ["B", 0.7436, 0.602, 0.8974], ["B", 0.4336, 0.1325, 0.6093], ["O", 0.9078, 0.9065, 0.4316], ["B", 0.5959, 0.537, 0.7857], ["O", 0.4916, 0.808, 0.5617], ["O", 0.8032, 0.0491, 0.7997], ["O", 0.2318, 0.4509, 0.6468], ["O", 0.2033, 0.1414, 0.9805], ["B", 0.898, 0.8039, 0.632], ["Ti", 0.3743, 0.0411, 0.8647], ["O", 0.3443, 0.1075, 0.5842], ["B", 0.149, 0.9663, 0.5183], ["O", 0.2106, 0.5079, 0.9448], ["B", 0.635, 0.0939, 0.6321], ["O", 0.8988, 0.1741, 0.7538], ["B", 0.1284, 0.5949, 0.9451], ["B", 0.6162, 0.0716, 0.4658], ["O", 0.3885, 0.8638, 0.4295], ["O", 0.9178, 0.8475, 0.9703], ["O", 0.6442, 0.0032, 0.6548], ["O", 0.2649, 0.6951, 0.5382], ["B", 0.7796, 0.2521, 0.6594], ["O", 0.3982, 0.5549, 0.8617], ["O", 0.5534, 0.6893, 0.6124], ["B", 0.2617, 0.5807, 0.5507], ["O", 0.4085, 0.143, 0.9606], ["O", 0.8188, 0.1973, 0.6912], ["O", 0.038, 0.5179, 0.641], ["O", 0.0912, 0.6883, 0.4999], ["O", 0.8332, 0.0135, 0.5238], ["O", 0.3105, 0.6444, 0.8068], ["O", 0.5458, 0.5906, 0.6721], ["O", 0.2297, 0.0425, 0.8412], ["O", 0.7524, 0.3972, 0.5867], ["B", 0.4604, 0.8719, 0.5309], ["O", 0.3671, 0.9636, 0.9113], ["O", 0.2466, 0.4093, 0.8632], ["O", 0.2064, 0.8657, 0.5072], ["B", 0.6508, 0.6469, 0.466], ["O", 0.4307, 0.8746, 0.765], ["O", 0.5134, 0.5975, 0.8066], ["O", 0.6937, 0.8063, 0.5765], ["B", 0.7576, 0.7117, 0.5032], ["B", 0.7138, 0.0199, 0.9117], ["O", 0.2113, 0.0548, 0.5365], ["O", 0.5754, 0.3429, 0.5301], ["O", 0.0206, 0.0763, 0.8784], ["B", 0.1348, 0.5021, 0.6639], ["O", 0.55, 0.103, 0.6012], ["O", 0.2617, 0.5609, 0.5896], ["O", 0.6467, 0.6168, 0.9741], ["O", 0.9078, 0.5967, 0.8041], ["O", 0.9006, 0.7963, 0.5908], ["O", 0.6626, 0.1454, 0.4395], ["B", 0.4154, 0.2519, 0.8809], ["O", 0.8316, 0.757, 0.5279], ["B", 0.3688, 0.8945, 0.798], ["B", 0.73, 0.2203, 0.8878], ["O", 0.8571, 0.3553, 0.4345], ["O", 0.86, 0.6228, 0.8912], ["B", 0.0207, 0.9566, 0.8753], ["B", 0.1846, 0.7488, 0.5148], ["O", 0.2467, 0.8792, 0.8001], ["O", 0.1225, 0.1066, 0.4314], ["O", 0.8178, 0.3638, 0.6516], ["O", 0.9516, 0.7078, 0.6498], ["O", 0.9597, 0.8926, 0.903], ["O", 0.1317, 0.5265, 0.7022], ["B", 0.811, 0.1529, 0.7277], ["B", 0.8949, 0.1242, 0.7904], ["O", 0.9849, 0.1521, 0.8147], ["O", 0.4799, 0.3531, 0.6807], ["O", 0.5868, 0.6071, 0.4376], ["O", 0.1214, 0.6627, 0.9778], ["B", 0.9354, 0.3798, 0.9448], ["O", 0.7553, 0.1047, 0.8874], ["O", 0.4066, 0.9787, 0.5329], ["O", 0.746, 0.7327, 0.4613], ["B", 0.7977, 0.6051, 0.7878], ["O", 0.6754, 0.6955, 0.9099], ["B", 0.9446, 0.5937, 0.6388], ["B", 0.8054, 0.4366, 0.62], ["B", 0.4063, 0.5981, 0.8244], ["O", 0.606, 0.0717, 0.9809], ["O", 0.0018, 0.2803, 0.9493], ["O", 0.1814, 0.533, 0.767], ["B", 0.5969, 0.6746, 0.6497], ["O", 0.8535, 0.8956, 0.6504], ["B", 0.0924, 0.6294, 0.4651], ["B", 0.898, 0.9023, 0.9365], ["Ti", 0.4835, 0.4924, 0.7071], ["O", 0.4899, 0.3887, 0.4675], ["O", 0.9534, 0.1629, 0.4977], ["O", 0.3253, 0.3179, 0.4353], ["O", 0.0787, 0.3122, 0.5221], ["O", 0.9412, 0.436, 0.909], ["B", 0.1985, 0.615, 0.7958], ["O", 0.2524, 0.351, 0.5865], ["O", 0.2573, 0.4904, 0.524], ["O", 0.7162, 0.0836, 0.7374], ["B", 0.3598, 0.4466, 0.8716], ["Ti", 0.6396, 0.29, 0.5784], ["B", 0.8086, 0.786, 0.5671], ["B", 0.7103, 0.3793, 0.89], ["O", 0.8817, 0.3567, 0.5037], ["B", 0.2199, 0.531, 0.7296], ["B", 0.5471, 0.9008, 0.7549], ["O", 0.327, 0.3214, 0.9781], ["B", 0.1837, 0.9368, 0.8285], ["O", 0.9676, 0.7667, 0.7684], ["O", 0.5189, 0.9993, 0.4518], ["O", 0.4092, 0.1967, 0.6419], ["O", 0.1778, 0.6519, 0.438], ["O", 0.4868, 0.1643, 0.8694], ["O", 0.8442, 0.5501, 0.621], ["B", 0.8122, 0.3694, 0.4726], ["B", 0.3237, 0.0435, 0.5518], ["O", 0.8678, 0.4263, 0.9736], ["B", 0.7352, 0.0848, 0.5278], ["O", 0.6409, 0.0561, 0.5034], ["Ti", 0.2314, 0.3366, 0.5351], ["Ti", 0.4804, 0.974, 0.9468], ["O", 0.4441, 0.3673, 0.8846], ["O", 0.1028, 0.67, 0.8104], ["B", 0.0381, 0.1597, 0.8501], ["B", 0.8575, 0.7747, 0.7509], ["O", 0.8293, 0.8626, 0.7267], ["B", 0.307, 0.2066, 0.9716], ["O", 0.5437, 0.7885, 0.9546], ["O", 0.6909, 0.4947, 0.8931], ["O", 0.7292, 0.1718, 0.5533], ["O", 0.7097, 0.5328, 0.7995], ["Ti", 0.7198, 0.8817, 0.686], ["B", 0.7139, 0.0264, 0.7733], ["B", 0.6238, 0.698, 0.9458], ["O", 0.7746, 0.6883, 0.7597], ["O", 0.1032, 0.2595, 0.8573], ["O", 0.0063, 0.5476, 0.4586], ["O", 0.5685, 0.4811, 0.7518], ["O", 0.6862, 0.7418, 0.6629], ["B", 0.4565, 0.8932, 0.4613], ["O", 0.0311, 0.9723, 0.5132], ["O", 0.6935, 0.3927, 0.4733], ["B", 0.953, 0.5557, 0.9043], ["O", 0.7935, 0.9738, 0.9403], ["B", 0.9415, 0.0514, 0.5128], ["B", 0.5826, 0.7669, 0.5842], ["O", 0.5244, 0.3441, 0.6122], ["O", 0.4271, 0.934, 0.8309], ["O", 0.586, 0.8744, 0.7193]]}, "structure_after_r2scan": {"lattice_angstrom": [[11.336, 0.0, 0.0], [0.0, 11.336, 0.0], [0.0, 0.0, 34.409]], "sites_fractional": [["Ga", 0.0135, 0.0106, 0.4121], ["Ga", 0.2122, 0.222, 0.4101], ["Ga", 0.9733, 0.483, 0.4142], ["Ga", 0.2641, 0.756, 0.4101], ["Ga", 0.4804, 0.985, 0.3963], ["Ga", 0.7509, 0.2464, 0.4083], ["Ga", 0.5033, 0.493, 0.4134], ["Ga", 0.8071, 0.8044, 0.4154], ["As", 0.1113, 0.3734, 0.3722], ["As", 0.3619, 0.129, 0.3669], ["As", 0.13, 0.8751, 0.3711], ["As", 0.3774, 0.6171, 0.3717], ["As", 0.6223, 0.3723, 0.3707], ["As", 0.8784, 0.1241, 0.3697], ["As", 0.638, 0.8706, 0.371], ["As", 0.8721, 0.6322, 0.3744], ["Ga", 0.9968, 0.2506, 0.3286], ["Ga", 0.2465, 0.9955, 0.3274], ["Ga", 0.0024, 0.7483, 0.3306], ["Ga", 0.2451, 0.4972, 0.3309], ["Ga", 0.4982, 0.2499, 0.3285], ["Ga", 0.751, 0.0022, 0.3287], ["Ga", 0.5026, 0.7452, 0.3302], ["Ga", 0.7494, 0.5047, 0.3307], ["As", 0.125, 0.125, 0.2883], ["As", 0.375, 0.375, 0.2883], ["As", 0.125, 0.625, 0.2883], ["As", 0.375, 0.875, 0.2883], ["As", 0.625, 0.125, 0.2883], ["As", 0.875, 0.375, 0.2883], ["As", 0.625, 0.625, 0.2883], ["As", 0.875, 0.875, 0.2883], ["Ga", 0.0, 0.0, 0.2471], ["Ga", 0.25, 0.25, 0.2471], ["Ga", 0.0, 0.5, 0.2471], ["Ga", 0.25, 0.75, 0.2471], ["Ga", 0.5, 0.0, 0.2471], ["Ga", 0.75, 0.25, 0.2471], ["Ga", 0.5, 0.5, 0.2471], ["Ga", 0.75, 0.75, 0.2471], ["As", 0.125, 0.375, 0.2059], ["As", 0.375, 0.125, 0.2059], ["As", 0.125, 0.875, 0.2059], ["As", 0.375, 0.625, 0.2059], ["As", 0.625, 0.375, 0.2059], ["As", 0.875, 0.125, 0.2059], ["As", 0.625, 0.875, 0.2059], ["As", 0.875, 0.625, 0.2059], ["Ga", 0.0, 0.25, 0.1647], ["Ga", 0.25, 0.0, 0.1647], ["Ga", 0.0, 0.75, 0.1647], ["Ga", 0.25, 0.5, 0.1647], ["Ga", 0.5, 0.25, 0.1647], ["Ga", 0.75, 0.0, 0.1647], ["Ga", 0.5, 0.75, 0.1647], ["Ga", 0.75, 0.5, 0.1647], ["As", 0.125, 0.125, 0.1235], ["As", 0.375, 0.375, 0.1235], ["As", 0.125, 0.625, 0.1235], ["As", 0.375, 0.875, 0.1235], ["As", 0.625, 0.125, 0.1235], ["As", 0.875, 0.375, 0.1235], ["As", 0.625, 0.625, 0.1235], ["As", 0.875, 0.875, 0.1235], ["Ga", 0.9959, 0.003, 0.0822], ["Ga", 0.2462, 0.2571, 0.0847], ["Ga", 0.9957, 0.5026, 0.0817], ["Ga", 0.2506, 0.745, 0.0809], ["Ga", 0.509, 0.9932, 0.0856], ["Ga", 0.7525, 0.252, 0.0783], ["Ga", 0.4996, 0.4977, 0.0791], ["Ga", 0.7531, 0.7466, 0.0838], ["As", 0.1239, 0.377, 0.0421], ["As", 0.3847, 0.1299, 0.0525], ["As", 0.1232, 0.8793, 0.0433], ["As", 0.3679, 0.6162, 0.0358], ["As", 0.6219, 0.3712, 0.0345], ["As", 0.8847, 0.1243, 0.0349], ["As", 0.6313, 0.8707, 0.0438], ["As", 0.8726, 0.6292, 0.0413], ["Ga", 0.0452, 0.231, 0.9972], ["Ga", 0.2639, 0.0078, 0.0125], ["Ga", 0.9986, 0.7581, 0.0022], ["Ga", 0.2534, 0.4684, 0.9939], ["Ga", 0.5166, 0.203, 0.0017], ["Ga", 0.7409, 0.0011, 0.9989], ["Ga", 0.4749, 0.7785, 0.0061], ["Ga", 0.7433, 0.5156, 0.9976], ["O", 0.3817, 0.9133, 0.99], ["O", 0.4363, 0.8641, 0.4972], ["O", 0.5945, 0.9908, 0.911], ["O", 0.6325, 0.6488, 0.5043], ["O", 0.2573, 0.2399, 0.8862], ["B", 0.9501, 0.28, 0.5095], ["B", 0.9658, 0.6933, 0.7975], ["O", 0.0352, 0.6164, 0.9183], ["O", 0.6893, 0.2173, 0.6355], ["B", 0.2685, 0.4531, 0.6015], ["B", 0.5776, 0.4007, 0.4923], ["B", 0.4717, 0.3226, 0.6505], ["O", 0.7252, 0.3204, 0.8603], ["O", 0.0762, 0.8905, 0.8517], ["O", 0.6749, 0.3077, 0.9206], ["O", 0.2965, 0.496, 0.7228], ["O", 0.6027, 0.9955, 0.7816], ["B", 0.1589, 0.3059, 0.8737], ["B", 0.3738, 0.3378, 0.4662], ["O", 0.3343, 0.2891, 0.4995], ["B", 0.7298, 0.6135, 0.8974], ["B", 0.43, 0.1314, 0.6267], ["O", 0.9057, 0.9116, 0.4348], ["B", 0.5556, 0.5724, 0.793], ["O", 0.5, 0.8256, 0.5597], ["O", 0.7895, 0.0721, 0.7994], ["O", 0.2516, 0.4489, 0.6409], ["O", 0.198, 0.146, 0.982], ["B", 0.9015, 0.7856, 0.6312], ["Ti", 0.3543, 0.0715, 0.8687], ["O", 0.3329, 0.1036, 0.6049], ["B", 0.1293, 0.9864, 0.5358], ["O", 0.2005, 0.5145, 0.9466], ["B", 0.6408, 0.1026, 0.6408], ["O", 0.9027, 0.1719, 0.7511], ["B", 0.1162, 0.6, 0.9476], ["B", 0.6139, 0.0779, 0.4664], ["O", 0.3839, 0.8742, 0.4296], ["O", 0.8988, 0.8588, 0.9752], ["O", 0.693, 0.0218, 0.6618], ["O", 0.2492, 0.7072, 0.5394], ["B", 0.775, 0.2716, 0.6587], ["O", 0.3012, 0.588, 0.859], ["O", 0.4946, 0.7557, 0.624], ["B", 0.2565, 0.5903, 0.5479], ["O", 0.4028, 0.1466, 0.9624], ["O", 0.8168, 0.2306, 0.6925], ["O", 0.0585, 0.5048, 0.6248], ["O", 0.081, 0.7145, 0.4974], ["O", 0.8107, 0.035, 0.5449], ["O", 0.2828, 0.6323, 0.7921], ["O", 0.4626, 0.6443, 0.6807], ["O", 0.2061, 0.0509, 0.848], ["O", 0.738, 0.4083, 0.5839], ["B", 0.4426, 0.899, 0.5362], ["O", 0.3596, 0.9778, 0.912], ["O", 0.1762, 0.4242, 0.8687], ["O", 0.1802, 0.8887, 0.5202], ["B", 0.6375, 0.6622, 0.4641], ["O", 0.4194, 0.8998, 0.7676], ["O", 0.4722, 0.6041, 0.82], ["O", 0.6773, 0.8005, 0.5938], ["B", 0.7203, 0.735, 0.5056], ["B", 0.7044, 0.0317, 0.9125], ["O", 0.196, 0.0656, 0.5565], ["O", 0.557, 0.3806, 0.5293], ["O", 0.9844, 0.0651, 0.8778], ["B", 0.1421, 0.4855, 0.6528], ["O", 0.537, 0.0806, 0.62], ["O", 0.2934, 0.5594, 0.5843], ["O", 0.6459, 0.6287, 0.9748], ["O", 0.8758, 0.6171, 0.8072], ["O", 0.8844, 0.8034, 0.591], ["O", 0.6582, 0.1605, 0.4431], ["B", 0.3714, 0.2896, 0.8819], ["O", 0.7802, 0.7878, 0.5325], ["B", 0.3618, 0.9235, 0.8012], ["B", 0.7125, 0.2361, 0.8894], ["O", 0.8491, 0.3673, 0.4351], ["O", 0.8473, 0.629, 0.8921], ["B", 0.0045, 0.9474, 0.878], ["B", 0.1673, 0.7687, 0.5182], ["O", 0.2455, 0.8867, 0.8075], ["O", 0.118, 0.1152, 0.4338], ["O", 0.8227, 0.3763, 0.6463], ["O", 0.9834, 0.6961, 0.6388], ["O", 0.9531, 0.8834, 0.9079], ["O", 0.1115, 0.5024, 0.6903], ["B", 0.8056, 0.1764, 0.7275], ["B", 0.8918, 0.1275, 0.7882], ["O", 0.9844, 0.1421, 0.8127], ["O", 0.4981, 0.3934, 0.6808], ["O", 0.5858, 0.6195, 0.4336], ["O", 0.1121, 0.6701, 0.9798], ["B", 0.9251, 0.3828, 0.9481], ["O", 0.742, 0.1222, 0.8899], ["O", 0.394, 0.0033, 0.5466], ["O", 0.729, 0.7519, 0.4633], ["B", 0.7639, 0.6373, 0.7931], ["O", 0.6655, 0.7093, 0.9102], ["B", 0.9675, 0.5851, 0.6262], ["B", 0.8077, 0.4442, 0.6141], ["B", 0.3524, 0.61, 0.8233], ["O", 0.6011, 0.0744, 0.9828], ["O", 0.9992, 0.2881, 0.9509], ["O", 0.1236, 0.5811, 0.7514], ["B", 0.537, 0.7154, 0.6597], ["O", 0.8495, 0.846, 0.6588], ["B", 0.0958, 0.6405, 0.4659], ["B", 0.8852, 0.9051, 0.9392], ["Ti", 0.4491, 0.5171, 0.7111], ["O", 0.4797, 0.4095, 0.4653], ["O", 0.9087, 0.1675, 0.5048], ["O", 0.3242, 0.3265, 0.4314], ["O", 0.062, 0.3042, 0.5197], ["O", 0.917, 0.4417, 0.913], ["B", 0.1634, 0.6295, 0.7855], ["O", 0.2507, 0.3529, 0.5797], ["O", 0.2248, 0.5051, 0.521], ["O", 0.6998, 0.1312, 0.7396], ["B", 0.2856, 0.476, 0.8716], ["Ti", 0.6131, 0.3171, 0.5763], ["B", 0.7792, 0.799, 0.5733], ["B", 0.6919, 0.3936, 0.8911], ["O", 0.868, 0.3689, 0.504], ["B", 0.1808, 0.5261, 0.7218], ["B", 0.5325, 0.9346, 0.7552], ["O", 0.322, 0.3258, 0.9789], ["B", 0.1748, 0.9406, 0.8348], ["O", 0.9424, 0.7926, 0.7758], ["O", 0.5131, 0.0118, 0.4519], ["O", 0.4195, 0.2149, 0.6555], ["O", 0.193, 0.6547, 0.4427], ["O", 0.4532, 0.2061, 0.8753], ["O", 0.8605, 0.5509, 0.611], ["B", 0.8008, 0.3845, 0.4723], ["B", 0.3104, 0.0537, 0.5699], ["O", 0.8616, 0.4212, 0.9792], ["B", 0.7069, 0.0892, 0.5341], ["O", 0.6485, 0.0431, 0.5019], ["Ti", 0.2131, 0.3483, 0.5295], ["Ti", 0.4737, 0.9804, 0.9473], ["O", 0.3842, 0.4083, 0.8807], ["O", 0.0792, 0.6714, 0.8096], ["B", 0.0121, 0.1505, 0.8511], ["B", 0.8334, 0.8067, 0.7584], ["O", 0.8099, 0.8947, 0.7335], ["B", 0.3014, 0.2108, 0.9727], ["O", 0.5379, 0.7986, 0.9561], ["O", 0.6721, 0.5088, 0.8943], ["O", 0.6587, 0.1768, 0.5545], ["O", 0.6708, 0.5737, 0.806], ["Ti", 0.7122, 0.8813, 0.6895], ["B", 0.6971, 0.0638, 0.7732], ["B", 0.6185, 0.7094, 0.9465], ["O", 0.7447, 0.7264, 0.7669], ["O", 0.0574, 0.2554, 0.8637], ["O", 0.0115, 0.5572, 0.4588], ["O", 0.5296, 0.5335, 0.7566], ["O", 0.6456, 0.7414, 0.6727], ["B", 0.4399, 0.9138, 0.4626], ["O", 0.0115, 0.0025, 0.5328], ["O", 0.683, 0.4134, 0.4729], ["B", 0.936, 0.5595, 0.9068], ["O", 0.785, 0.9818, 0.9401], ["B", 0.9144, 0.0675, 0.5279], ["B", 0.5572, 0.7952, 0.5932], ["O", 0.5012, 0.3528, 0.6121], ["O", 0.4168, 0.9844, 0.8309], ["O", 0.5715, 0.9083, 0.7196]]}, "definitions": "The barrier for holes is the channel's valence edge less the insulator's, and that for electrons is the insulator's conduction edge less the channel's. By our own rule, the glass's valence edge passes over one filled level for every 20 anions, which in oxides usually puts it 0.2 to 0.7 eV under the highest, and with nitrogen can put it further. Its conduction edge passes over up to as many empty levels that are spread over fewer than ten atoms.", "run_times": ["r²SCAN and HSE06 on the channel's crystal in our DFT code (8 atoms): 46 s on 16 vCPUs (Intel Xeon).", "melt, quench and vibrations of the glass with PET-MAD, 6 runs (130 atoms): 2,050 to 2,421 s each on 4 vCPUs (Intel Xeon).", "r²SCAN relaxation of the glass in our DFT code, 6 runs (130 atoms): 234 to 874 s each on 16 vCPUs (AMD EPYC).", "levels of the glass in our DFT code, once with HSE06 and twice with dielectric-dependent PBE0, 6 runs (130 atoms): 256 to 439 s each on 16 vCPUs (AMD EPYC).", "melt and quench of the insulator on the channel with PET-MAD, 10 runs (258 atoms): 998 to 2,113 s each on 16 vCPUs (AMD EPYC, Intel Xeon).", "r²SCAN relaxation of the stack in our DFT code, 10 runs (258 atoms): 257 to 574 s each on 16 vCPUs (AMD EPYC, Intel Xeon)."]}